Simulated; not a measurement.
{"formula": "AgTe2F11", "space_group": "Ima2", "property": "elastic stiffness", "method": {"name": "r²SCAN, from the stresses under small strains with the atoms relaxed, at 0 K", "program": "dft", "known_error": "In our tests of r²SCAN on semiconductors and insulators without moments, the bulk modulus was typically 6% from the measured one (167 crystals), and the shear modulus 4%, mostly too high (57)."}, "notes": ["The values leave out spin–orbit coupling.", "The remaining notes are on the crystal's structure and ground state.", "r²SCAN puts Cu's and Ag's filled d levels too high, so such a compound's gap is typically 1 to 2 eV too narrow, and can close."], "caution": "Some of these results are doubtful; see the notes after them.", "structure": {"cell": {"a": 9.91, "b": 10.171, "c": 9.46}, "sites": [["Ag", "4a", 0, 0, 0], ["Te", "4b", 0.25, 0.1817, 0.4657], ["Te", "4b", 0.25, 0.7398, 0.2282], ["F", "4b", 0.25, 0.0422, 0.5888], ["F", "4b", 0.25, 0.172, 0.8503], ["F", "4b", 0.25, 0.6636, 0.8969], ["F", "8c", 0.1064, 0.6409, 0.3346], ["F", "8c", 0.115, 0.6259, 0.6741], ["F", "8c", 0.118, 0.1057, 0.3586], ["F", "8c", 0.1198, 0.2376, 0.0747]], "relaxed_in": "r²SCAN", "starting_structure": "a calculated one from the Alexandria database"}, "values": {"bulk_modulus_GPa": null, "shear_modulus_GPa": null, "young_modulus_GPa": null, "poisson_ratio": null, "elastically_stable": null, "elastic_constants_GPa": null, "density_g_per_cm3": 3.98}, "ground_state": {"method": "r²SCAN", "program": "dft", "energy_above_hull_meV_per_atom": 36, "magnetic_order": "none"}, "notes_on_the_results": {"notes": ["A strain of about 1% moves atoms by up to 0.96 Å, and that cell ends about 2 meV per atom below the relaxed crystal. So the crystal is unstable, or only a small barrier keeps it from a lower structure, and there are no reliable elastic constants. Atoms of the site F7, counting that element's sites in the structure's order, move furthest, one of them roughly along [111], under the strain ε₃ = +1%, ε₆ = −1.5% (x along a and y in the plane of a and b).", "A linear fit to the stresses all the same gives, in GPa, C₁₁ = 13.8, C₁₂ = 8.3, C₁₃ = 4.8, C₂₂ = 27.9, C₂₃ = 11.1, C₃₃ = 23.2, C₄₄ = 10.2, C₅₅ = −8.1, C₆₆ = −4.1 (atoms relaxed under strains of about 1%, x along a and y in the plane of a and b). By those the crystal would be mechanically unstable, but such a fit can't show that it is. These numbers may be far off, and don't count as results.", "That fit includes the lower structure's stress, so its numbers aren't this crystal's."]}, "run_times": {"this_property": ["r²SCAN relaxation in a fixed cell for the elastic constants, 6 runs (28 atoms, 45 k-points): from 1.9 min (10 steps) to 5.7 min (16 steps) on 16 vCPUs (Intel Xeon), summing to 20 min."]}}